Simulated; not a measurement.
{"reaction": "GaCl2(OiPr) → GaCl2 + OiPr", "what": "Loss of OiPr from dichloro(isopropoxo)gallium as a radical, in the gas", "ligands": {"OiPr": "isopropoxo"}, "about": "Each species is calculated as one uncharged molecule in vacuum, in its lowest form found, whatever its form in a real solid, liquid or vapour. Molecules are chosen to fill series, and some have never been made.", "series": ["Loss of OiPr from MCl2(OiPr) as a radical, in the gas", "Loss of X from GaCl2X as a radical, in the gas", "Loss of OiPr from Ga(OiPr)Z2 as a radical, in the gas", "Loss of OiPr from Ga(OiPr)ₙCl₃₋ₙ as a radical, in the gas"], "method": {"program": "The DFT code, in Gaussian basis sets, with all electrons and scalar relativity (X2C).", "structures": "Shapes, conformers and spins were searched with the learned potential OrbMol-v2. The lowest few of each spin were then relaxed in PBE0-D3(BJ), which also gave the harmonic vibrations. That used x2c-TZVPPall on C and H, and the energies' basis on other atoms.", "energies": "Single points on those structures, each with a search for lower electronic states, in x2c-TZVPPall (quadruple zeta from K on) with added diffuse functions, and with no counterpoise correction. Open shells are unrestricted, and so is a singlet where that lowers it. Each species has the spin that is lowest in ωB97M-V, which is the main method. ωB97M(2) is a double hybrid.", "CCSD(T)": "On restricted Hartree–Fock orbitals, in x2c-TZVPPall, plus MP2's change on going to x2c-QZVPPall with added diffuse functions. Hf to Hg instead have cc-pwCVTZ-PP and cc-pwCVQZ-PP, with core potentials. The valence is correlated, with any shells just under it, and the rest is frozen. It isn't extrapolated to a complete basis.", "thermal_terms": "An ideal gas at 1 bar, of rigid rotors with PBE0-D3(BJ)'s unscaled harmonic vibrations. The entropy of modes under about 100 cm⁻¹ is damped by Grimme's formula. Only one conformer counts, so entropies and free energies of floppy molecules are rough. All the methods share these terms, and the spin–orbit shift.", "charges_and_bond_orders": "Intrinsic charges and spin populations come from the DFT code's own form of intrinsic atomic orbitals, and bond orders are Wiberg–Mayer indices in similar orbitals.", "spin_orbit_coupling": "Only degenerate radicals' first-order lowering is counted, from their PBE0 orbitals, or for a free atom from the DFT code's built-in PBE atom."}, "check_against_measurements": "This reaction counts as unchecked, as the check had too few cases like it. On 36 measured main-group bond enthalpies (nearly all to H, halogens or alkyls, and none of them to Ga or In), ωB97M-V is off by a mean of 10 kJ/mol (3.1%), and passes the marks that were set beforehand.", "check_of_the_search": "Of 139 random reactions that were searched again, with 2.5 times the effort and other random starts, 0 of 263 species and 2 of 32 saddles came out over 4 kJ/mol lower. The largest fall in a barrier was 41 kJ/mol (13%). The reaction enthalpies moved by a mean of 0.1 kJ/mol (0.04%). That leaves out 1 whose repeat hadn't ended.", "products_less_reactants": {"enthalpy_at_298_K_kJ_per_mol": {"ωB97M-V": 359.9, "PBE0-D3(BJ)": 344.5, "r²SCAN-D4": 342.3, "ωB97M(2)": 374.6, "CCSD(T)": 380.6}, "agreement": "The 5 values agree on its sign. They span 38 kJ/mol, or 11% of ωB97M-V's.", "its_parts_kJ_per_mol": {"ωB97M-V electronic energy": 370.7, "spin–orbit shift": 0.0, "PBE0-D3(BJ) zero-point energy": -11.4, "heating to 298 K": 0.6}, "PBE0-D3(BJ)_entropy_at_298_K_J_per_mol_K": 179, "ωB97M-V_Gibbs_energy_at_1_bar_kJ_per_mol": {"298 K": 307, "500 K": 268, "700 K": 230}, "D3(BJ)_dispersion's_part_of_PBE0's_value_kJ_per_mol": 9.8}, "the_broken_bond_in_PBE0-D3(BJ)": {"ligand": "OiPr", "distances_Å": {"Ga–O": 1.75}, "bond_order": 0.88, "relaxed_force_constant_N_per_m": 408, "ligand's_intrinsic_charge_e": -0.38, "ligand's_Bader_charge_e": -0.58, "electronic_energy_to_part_the_unrelaxed_fragments_kJ_per_mol": 364, "their_relaxation_afterwards_kJ_per_mol": {"the rest": -3, "the ligand": -7}}, "ceilings_on_the_rate": {"method": "A rough ceiling, as no path was searched: the equilibrium constant, times the rate at which the two products would rejoin if every collision of hard spheres 5 Å across did so, and at most kT/h. A barrier to rejoining, a change of spin or the need to line up makes the real rate lower, perhaps by powers of ten. It's the forward rate alone, in the high-pressure limit, so a small molecule at a reactor's pressure can be far slower, and a surface far faster. The rates aren't checked against measurements, and an error of 10 kJ/mol changes one 8-fold at 300 °C. The methods share their entropies, whose error can be tenfold too, and isn't in the spread.", "200 °C": {"log10_of_the_rate_per_s": {"ωB97M-V": -20.4, "PBE0-D3(BJ)": -18.7, "r²SCAN-D4": -18.5, "ωB97M(2)": -22.0, "CCSD(T)": -22.7}, "spread_across_methods_in_powers_of_ten": 4.2, "in_ωB97M-V": {"set_by": "the products' parting", "ΔH_kJ_per_mol": 358, "log10_of_the_prefactor_of_exp(−ΔH/RT)_per_s": 19.2}}, "300 °C": {"log10_of_the_rate_per_s": {"ωB97M-V": -13.4, "PBE0-D3(BJ)": -12.0, "r²SCAN-D4": -11.8, "ωB97M(2)": -14.8, "CCSD(T)": -15.3}, "spread_across_methods_in_powers_of_ten": 3.5, "in_ωB97M-V": {"set_by": "the products' parting", "ΔH_kJ_per_mol": 357, "log10_of_the_prefactor_of_exp(−ΔH/RT)_per_s": 19.1}}, "400 °C": {"log10_of_the_rate_per_s": {"ωB97M-V": -8.5, "PBE0-D3(BJ)": -7.3, "r²SCAN-D4": -7.2, "ωB97M(2)": -9.7, "CCSD(T)": -10.1}, "spread_across_methods_in_powers_of_ten": 3.0, "in_ωB97M-V": {"set_by": "the products' parting", "ΔH_kJ_per_mol": 356, "log10_of_the_prefactor_of_exp(−ΔH/RT)_per_s": 19.1}}}, "species": [{"species": "GaCl2(OiPr)", "name": "dichloro(isopropoxo)gallium", "formula": "C3H7Cl2GaO", "spin": "singlet", "starts_relaxed": {"by the learned potential": 32, "by DFT, until clearly higher": 2}, "in_PBE0-D3(BJ)": {"bonds_to_the_centre": [{"ligand": "Cl", "count": 1, "distances_Å": {"Ga–Cl": 2.118}, "bond_order": 0.96, "relaxed_force_constant_N_per_m": 251, "ligand's_intrinsic_charge_e": -0.31}, {"ligand": "Cl", "count": 1, "distances_Å": {"Ga–Cl": 2.103}, "bond_order": 1.01, "relaxed_force_constant_N_per_m": 269, "ligand's_intrinsic_charge_e": -0.28}, {"ligand": "OiPr", "count": 1, "distances_Å": {"Ga–O": 1.75}, "bond_order": 0.88, "relaxed_force_constant_N_per_m": 408, "ligand's_intrinsic_charge_e": -0.38}], "angles_degrees": {"Cl–Ga–Cl": [120], "Cl–Ga–O": [119, 121]}, "centre's_charge_e": {"intrinsic": 0.97, "Bader": 1.71}, "dipole_moment_D": 1.94, "highest_filled_level_eV": -8.43, "orbital_gap_eV": 6.84, "zero_point_energy_kJ_per_mol": 264.7, "entropy_at_298_K_J_per_mol_K": 423, "strongest_harmonic_infrared_bands_[cm⁻¹,km/mol]": [[459, 106], [690, 37], [1011, 132], [1146, 123], [3137, 55]], "atoms_Å": "Ga 0.000 0.000 0.000; Cl 0.639 -1.726 1.047; Cl -2.042 0.301 -0.400; C 3.184 2.416 -0.389; C 2.557 1.040 -0.355; C 3.093 0.135 -1.445; O 1.148 1.218 -0.511; H 2.771 3.046 0.399; H 4.264 2.348 -0.250; H 2.986 2.894 -1.350; H 2.763 0.579 0.620; H 4.174 0.014 -1.352; H 2.642 -0.859 -1.385; H 2.873 0.559 -2.427"}}, {"species": "GaCl2", "name": "gallium dichloride", "formula": "Cl2Ga", "spin": "doublet", "⟨S²⟩_in_ωB97M-V": 0.754, "starts_relaxed": {"by the learned potential": 8, "by DFT, until clearly higher": 3}, "in_PBE0-D3(BJ)": {"bonds_to_the_centre": [{"ligand": "Cl", "count": 2, "distances_Å": {"Ga–Cl": 2.154}, "bond_order": 1.04, "relaxed_force_constant_N_per_m": 208, "ligand's_intrinsic_charge_e": -0.29}], "angles_degrees": {"Cl–Ga–Cl": [119]}, "centre's_charge_e": {"intrinsic": 0.58, "Bader": 1.1}, "centre's_intrinsic_spin_population": 0.69, "dipole_moment_D": 1.74, "highest_filled_level_eV": -7.15, "orbital_gap_eV": 2.98, "zero_point_energy_kJ_per_mol": 5.3, "entropy_at_298_K_J_per_mol_K": 302, "strongest_harmonic_infrared_bands_[cm⁻¹,km/mol]": [[113, 4], [363, 22], [412, 102]], "atoms_Å": "Ga 0.000 0.000 0.000; Cl -2.016 -0.518 0.554; Cl 1.107 -1.304 -1.309"}}, {"species": "OiPr", "name": "isopropoxyl radical", "formula": "C3H7O", "smiles": "CC(C)[O]", "spin": "doublet", "⟨S²⟩_in_ωB97M-V": 0.754}], "run_times": ["search over shapes, conformers and spins, with the learned potential OrbMol-v2, 3 runs (3 to 14 atoms): 12 to 83 s each on 4 vCPUs (AMD EPYC).", "PBE0-D3(BJ) relaxations and vibrations, in the DFT code (14 atoms): 171 s on 8 vCPUs (AMD EPYC).", "single points in four functionals, with PBE0's charges and bond orders, in the DFT code (14 atoms): 72 s on 8 vCPUs (AMD EPYC).", "PBE0-D3(BJ) relaxations and vibrations, in the DFT code, 2 runs (3 to 11 atoms): 35 to 71 s each on 4 vCPUs (AMD EPYC).", "single points in four functionals, with PBE0's charges and bond orders, in the DFT code, 2 runs (3 to 11 atoms): 21 to 49 s each on 4 vCPUs (AMD EPYC).", "CCSD(T) in a triple-zeta basis, and MP2 in a quadruple-zeta one, in the DFT code (14 atoms): 133 s on 16 vCPUs (AMD EPYC).", "CCSD(T) in a triple-zeta basis, and MP2 in a quadruple-zeta one, in the DFT code (3 atoms): 15 s on 4 vCPUs (AMD EPYC).", "CCSD(T) in a triple-zeta basis, and MP2 in a quadruple-zeta one, in the DFT code (11 atoms): 95 s on 8 vCPUs (AMD EPYC).", "PBE0-D3(BJ) single points of the two unrelaxed fragments, in the DFT code (11 atoms): 9 s on 4 vCPUs (AMD EPYC)."]}